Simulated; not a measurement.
{"formula": "NdScO3", "space_group": "Pnma", "property": "relaxed structure and ground state", "method": {"name": "vdW-DF-cx", "program": "VASP 6.6.1", "in_general": "The crystal is relaxed with density functional theory in VASP, a plane-wave PAW code, using vdW-DF-cx, a nonlocal van der Waals functional, with spin. DFT starts from a learned potential's guess (PET-MAD or PET-OMat) where that lies near the starting structure, and from the starting structure too where the guess goes far. A few collinear magnetic orders are tried wherever a moment survives, and the relaxation keeps the starting symmetry unless such an order lowers it. All this is at 0 K, for perfectly ordered crystals, without zero-point energy, spin–orbit coupling or a Hubbard U. VASP gives the energies, forces and stresses, and our own optimiser moves the atoms and the cell, with the stress corrected for the finite cutoff.", "caveats": ["Holding 4f in the core can leave false steps in formation energy against La and Lu, which keep it in the valence. We haven't measured them in vdW-DF-cx. A frozen 4f shell overstates the lanthanides' contraction. In our r²SCAN tests against measured cells, insulators' volumes were typically 2% too large with Pr or Nd and 1 to 2% too small with Dy to Tm, against 0.5% too large with Y, La or Lu.", "Our PAW files hold the 4f electrons of Nd in the core, as those of a trivalent ion, so its 4f moments and levels are left out unless a method treats that shell by name."]}, "notes": ["Nd is calculated as trivalent, with its 4f electrons held in the core, so their moment and levels are left out.", "Holding 4f in the core can leave false steps in formation energy against La and Lu, which keep it in the valence. We haven't measured them in vdW-DF-cx. A frozen 4f shell overstates the lanthanides' contraction. In our r²SCAN tests against measured cells, insulators' volumes were typically 2% too large with Pr or Nd and 1 to 2% too small with Dy to Tm, against 0.5% too large with Y, La or Lu."], "values": {"volume_Å3_per_atom": 12.82, "density_g_per_cm3": 6.14, "formation_energy_eV_per_atom": -3.648, "band_gap_eV": 4.37, "least_direct_gap_eV": 4.37, "magnetic_order_without_4f_moments": "none"}, "structure": {"cell": {"a": 5.781, "b": 7.981, "c": 5.557}, "sites": [["Nd", "4c", 0.057, 0.25, 0.4843], ["Sc", "4a", 0, 0, 0], ["O", "4c", 0.4607, 0.25, 0.6083], ["O", "8d", 0.2, 0.5572, 0.6986]], "relaxed_in": "vdW-DF-cx", "starting_structure": "a measured one from the Crystallography Open Database", "before_relaxation": {"space_group": "Pnma", "cell": {"a": 5.777, "b": 8.007, "c": 5.581}, "sites": [["Nd", "4c", 0.0526, 0.25, 0.4872], ["Sc", "4a", 0, 0, 0], ["O", "4c", 0.4573, 0.25, 0.6056], ["O", "8d", 0.1961, 0.5573, 0.6983]]}}, "measured": ["Measured at an unlisted temperature: a = 5.777 Å, b = 8.007 Å and c = 5.581 Å (Liferovich and Mitchell, Journal of Solid State Chemistry 177, 2188, 2004; COD 1532827). The relaxed volume is 0.7% smaller. In the measured cell, the relaxed fractional coordinates put every atom within 0.03 Å of its measured place."], "notes_on_the_results": {"notes": ["Relaxed NdScO₃: space group Pnma, 20 atoms in the primitive cell, 12.82 Å³ per atom, 6.14 g/cm³", "Neighbours: Nd has 8 O at 2.33 to 2.85 Å [1 more O at 3.34 Å]. Sc has 6 O (2 at 2.09, 2 at 2.10 and 2 at 2.11 Å) [ScO₆ octahedron]. O1 has 2 Sc at 2.10 Å (144° apart) and 2 Nd at 2.33 and 2.43 Å. O2 has 2 Sc at 2.09 and 2.11 Å (146° apart) and 3 Nd (1 at 2.37, 1 at 2.62 and 1 at 2.85 Å). The shortest Nd–Sc distance is 3.25 Å, Nd–Nd 3.89 Å and Sc–Sc 3.99 Å.", "Formation energy: −3.648 eV per atom, from double hcp Nd (space group P6_3/mmc), hcp Sc (space group P6_3/mmc) and O₂ molecules.", "Magnetism: no moments survive from a start with parallel spins. Nd's 4f moment is left out, since its 4f electrons are held in the core.", "Band gap (vdW-DF-cx): 4.37 eV, direct, at Γ."]}, "run_times": {"this_calculation": ["The learned potential PET-OMat, first guess at the structure, which DFT may not use (20 atoms): 8 s on 4 vCPUs (AMD EPYC).", "VASP, vdW-DF-cx single point, 2 runs (20 atoms): 78 s (24 k-points, spin-polarised, light settings) and 2.6 min (90 k-points) on 32 vCPUs.", "The learned potential PET-OMat, finite-difference Hessian to precondition DFT's relaxation (20 atoms): 13 s on 4 vCPUs (AMD EPYC).", "VASP, vdW-DF-cx relaxation (20 atoms, 24 k-points, 3 steps): 2.1 min on 32 vCPUs (AMD EPYC).", "VASP, vdW-DF-cx single point with band energies (20 atoms, 36 k-points, bands at 76 k-points): 5.2 min on 32 vCPUs (AMD EPYC).", "Together these used 5.9 vCPU-hours."]}}